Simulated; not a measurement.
{"material": "amorphous Zr₄₉Si₃₅Hf₁₆ oxide", "nominal_atomic_percent": {"Hf": 5.33, "O": 66.67, "Si": 11.67, "Zr": 16.33}, "how_its_cells_were_made": "The learned potential PET-MAD-S 1.6 cooled 6 melts of about 100 atoms (starting temperature 3900 to 4300 K) at 86 to 95 K/ps, with its pressure corrected to DFT's, to 45% of their starting temperature, and then to 300 K in a few ps. VASP, in r²SCAN+rVV10 without spin, then relaxed each glass's atoms and volume at 0 K. Springs kept the hot anions from pairing. So fast a quench leaves more disorder than a real glass has, and the composition may really crystallise or unmix.", "cells": 6, "density": {"method": "The volume that VASP's r²SCAN+rVV10 gave after the learned potential's quench.", "known_error": "It was 4% from the measured density (root mean square) in 45 oxide glasses and dense films.", "g_per_cm3": 5.01}, "thermal_conductivity": {"method": "Calculated by the harmonic theory of Allen and Feldman, in r²SCAN+rVV10 without spin, by our plane-wave PAW DFT code. That relaxed each cell's atoms again at its volume, to 0.003 eV/Å, and found its force constants by perturbation theory, at 500 eV and Γ. They were interpolated to 4×4×4 wavevectors, with the long-ranged forces of the Born charges. A mode's diffusivity sums its couplings to the others by the heat flux, and we gave that sum's delta function a Gaussian's standard deviation of 1.2 to 1.3 meV, which is four spacings of the lower half of the modes. The modes have Bose–Einstein statistics, and the structure is frozen at every temperature. Anharmonicity, the long free paths of sound waves, any electrons' heat and a film's interfaces are left out.", "known_error": "It usually reads low, and it failed its check on films. For about 55 bulk oxide glasses at room temperature, it gave a median 0.8 of the measured value, and 0.65 to 1.1 for eight in ten. About a quarter of those were measured as diffusivities, which we multiplied by our own heat capacities. For 19 oxide and nitride films the median was 0.8 too, but that range was 0.5 to 1.6, and it predicted the changes between one laboratory's films no better than assuming none. In–Zn and In–Ga–Zn oxides read 0.45 to 0.75, and no oxide of Hf or Zr could be checked. Other temperatures are nearly unchecked, and the cold values can be much lower still, as Si₃N₄'s was at 100 K.", "numerical_tests": "In tests on three to fourteen oxide cells each, other k-points, a higher cutoff or HSE06 moved the value at 300 K by under 2%. Twice the atoms moved Al₂O₃'s by 2%, and SiO₂'s by −1 ± 8%. VASP's force constants, with our own sum, agreed within 3% in two cells.", "at_300_k_w_per_m_k": 0.797, "its_standard_error_over_the_cells": 0.03, "by_cell_at_300_k_w_per_m_k": {"1": 0.87, "2": 0.832, "3": 0.795, "4": 0.68, "5": 0.764, "6": 0.838}, "thermal_diffusivity_at_300_k_mm2_per_s": 0.351, "by_temperature_w_per_m_k": {"100 K": 0.39, "150 K": 0.545, "200 K": 0.657, "250 K": 0.737, "300 K": 0.797, "400 K": 0.874, "500 K": 0.919, "600 K": 0.947}}, "minimum_thermal_conductivity": {"method": "Cahill and Pohl's formula, for comparison, with the speeds of sound from Voigt's averages of VASP's r²SCAN+rVV10 elastic constants. For those a learned potential proposed how the ions follow a strain.", "known_error": "For about 75 oxides and nitrides, the value at 300 K was a median 1.0 times the measured one, and 0.7 to 1.6 for eight in ten. Such cells' Young's moduli average about a fifth under the measured ones, so the speeds are probably a tenth low.", "longitudinal_and_transverse_speeds_km_per_s": [5.23, 2.86], "at_300_k_w_per_m_k": 0.99, "at_high_temperature_w_per_m_k": 1.1}, "thermodynamics": {"method": "Our harmonic sums over the same r²SCAN+rVV10 modes of our DFT code, at constant volume.", "known_error": "They weren't checked against measurements. They leave out anharmonicity, expansion, the glass transition and the configurational entropy.", "heat_capacity_j_per_g_k": {"100 K": 0.174, "150 K": 0.27, "200 K": 0.348, "250 K": 0.407, "300 K": 0.454, "400 K": 0.517, "500 K": 0.556, "600 K": 0.58}, "vibrational_entropy_at_300_k_j_per_k_and_mole_of_atoms": 17.3, "zero_point_energy_mev_per_atom": 80.8}, "vibrations": {"method": "Our sums over the same harmonic r²SCAN+rVV10 modes and Allen–Feldman diffusivities of our DFT code, with the cells pooled. A participation ratio is 1 where all atoms share a mode's energy equally.", "known_error": "They weren't checked against measurements. In four cells of various glasses, VASP's wavenumbers agreed within about 5 cm⁻¹ (root mean square). So small a cell describes the lowest band poorly, and overstates a localised mode's participation ratio.", "columns": ["per cent of the modes", "their mean diffusivity in mm²/s", "per cent of the conductivity at 300 K", "their mean participation ratio at Γ", "per cent of the infrared intensity at Γ, by the Born charges of every cell"], "by_wavenumber_per_cm": {"0 to 100": [6.8, 0.664, 18.2, 0.25, 0.7], "100 to 200": [15.7, 0.432, 26.4, 0.34, 3.7], "200 to 300": [16.4, 0.343, 20.5, 0.41, 10.7], "300 to 400": [14.2, 0.277, 12.8, 0.4, 15.4], "400 to 500": [12.0, 0.263, 8.9, 0.35, 15.9], "500 to 600": [11.1, 0.257, 6.8, 0.32, 13.4], "600 to 700": [6.2, 0.295, 3.6, 0.24, 6.2], "700 to 800": [4.1, 0.147, 1.0, 0.14, 4.7], "800 to 900": [4.1, 0.114, 0.6, 0.11, 8.1], "900 to 1000": [5.2, 0.177, 0.8, 0.13, 11.0], "1000 to 1100": [3.6, 0.193, 0.5, 0.09, 8.5], "1100 to 1200": [0.7, 0.192, 0.1, 0.03, 1.7]}}, "dielectric_response": {"method": "Perturbation theory in r²SCAN+rVV10 by our DFT code, on a shifted 2×2×2 mesh, with the ions' part from the harmonic modes at Γ. One soft mode can dominate that part in a cell, so these are medians over every cell.", "known_error": "These weren't themselves checked against measurements. In 356 oxide cells both constants were a median 2% above those of a method in VASP, whose static constant erred by about 25% against measured oxides. That one was 1.6 to 1.8 times too high for five of nine films with much La or Zr, and only 0.4 to 0.6 of the four highest measured constants, those of Nb₂O₅, SrTa₂O₆, LaLuO₃ and a bismuth borate.", "electronic_dielectric_constant": 3.75, "static_dielectric_constant": 14.9, "mean_born_charges_e": {"Hf": 4.81, "O": -2.22, "Si": 3.59, "Zr": 4.93}}, "run_times": ["r²SCAN+rVV10 relaxation, perturbation theory with a field and Allen–Feldman sums in our DFT code, 6 runs (99 to 102 atoms): 505 to 681 s each on 16 vCPUs (AMD EPYC)."]}